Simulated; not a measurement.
{"film": "amorphous In–Ga–Zn oxide (In:Ga:Zn = 2:1:2)", "defect": "one H in an oxygen vacancy", "series": "Single H atoms in oxygen vacancies in amorphous In–Ga–Zn oxide (In:Ga:Zn = 2:1:2), from site to site", "method": "Plane-wave PAW DFT in our DFT code, at the one k-point (¼, ¼, ¼) and at the film's own fixed lattice. r²SCAN found the structures, with the middle of a smooth cutoff at 330 eV in the searches and then at 540 eV. HSE06, DD-PBE0 and HISS are single points at those structures, at 510 eV. DD-PBE0 has 1/ε∞ = 0.265 of exact exchange, by the film's calculated ε∞, and HISS is a double range-separated hybrid. An even number of electrons was relaxed without spin, and then tested for a lower magnetic state in r²SCAN, but in the hybrids only at saddles with a narrow gap. \"HSE06, relaxed\" is no single point, but has each structure converged again in HSE06. At each charge DFT relaxed starting structures about the site, and for a full shell that stayed there a learned potential proposed more. The lowest form at the site was taken, which needn't be the lowest in the cell. Where hops were searched, it then settled, step by step, into any lower minimum that it reaches with its electrons kept, either over less than 0.2 eV or, if that minimum is no hop away, by a way no higher than its lowest hop. Values are for the settled form unless they say otherwise. Only forms with the H on metal were searched, and a hydroxyl beside trapped electrons may lie lower. Further electrons count as the defect's if a metal within 4.2 Å of the H has a good share of them, so their trap may be a new bond beside it. Some starts at −1 moved metals or an O by 1 to 3 Å to make room for one, and how fast such a form arises is unknown. The learned potential followed up only the first round of those starts, and only where that gave a new or lower form. A formation energy has the Fermi level at the conduction edge, counts O from ½O₂ and H from ½H₂ at rest, and has Kumagai and Oba's correction for a charge's images. A level (q/q′) is the Fermi level at which those charges tie. Levels are counted from the same method's conduction edge in the perfect cell, with its atoms at rest, so a negative one is in the gap and a positive one in the band. That edge is at Γ, from a 2×2×2 mesh. Electrons that spread over more than a quarter of the atoms are the band's, and give no value. Atoms' shares and charges, lengths and harmonic wavenumbers are r²SCAN's. A free energy adds the ideal gas and three modes for each atom that comes or goes, and no other change in the film's vibrations or edges. To see whether the glass itself had relaxed, each full shell's form was undone, with any missing O put back in the best of up to 25 holes. A form one hop away wasn't, and may include such a gain. It's the end of one of the lowest few hops, and others may end lower. In, Ga and Zn count as bonded to O within 2.65, 2.35 and 2.5 Å, and to H within 2.45, 2.2 and 2.25. A bond to O is broken or made if it passes that by 0.15 Å on both sides. Coordinates are in Å from the O, the vacant site, the H or the middle of two H.", "film's_making": "The film is modelled by 7 cubic, periodic and stoichiometric cells of 161 atoms, with no surface and no hydrogen of their own. A learned potential cooled each from a melt, at 10 K/ps from 1,900 to 700 K, at no pressure. 1 more of this film's cells was dropped for beginning to crystallise. r²SCAN relaxed the cells to zero pressure, though a cube keeps a shear stress of about 1 GPa, and aged them: it put a vacancy (neutral, and +2) or a proton at each O, or a hydride beside each metal atom, relaxed, undid that and relaxed again, and kept any form that was over 0.04 eV lower with no O–O or metal–metal bond. A wider search can still find lower ones. A sputtered or ALD film isn't made so, and its structure may differ.", "known_errors": "At 34 sites r²SCAN's search was repeated with twice the effort and another seed. Of their 60 forms, 49 kept their energy within 0.05 eV. Seven came out lower, by up to 0.4 eV (about 30% of r²SCAN's gap), and four higher, by up to 0.75. Forms in five compositions were relaxed again in cells eight times as large, in r²SCAN at the lower cutoff and with no new search. Some bare vacancies then gave their electrons to the band, and fell by 0.4 to 1.5 eV (30% of r²SCAN's gap or more), so the small cell can hold forms that a film wouldn't. They were all three neutral ones whose filled level lay within 0.3 eV of the conduction edge, three of 13 from there to 0.7, and seven of nine at +1 within 0.6, but none of 13 deeper forms. With electrons kept at the defect, 39 levels moved by 0.05 eV (root mean square; 4% of that gap), and 81 formation energies by 0.06, but 20 others, in which more than five atoms move over 0.5 Å, by 0.18 (15%). At the same structures, 16 r²SCAN levels differed in VASP by 0.04 eV, and 40 formation energies by 0.07 (root mean squares; 3 and 5% of the gap). From each method's conduction edge, 29 levels lay on average 0.57 eV higher in r²SCAN than in the RPA with G₀W₀'s edge, and 0.40 higher in HSE06 (19 and 14% of G₀W₀'s gap). DD-PBE0's and HISS's differed from the RPA's by 2 and 5% of it (root mean squares), though their gaps are 17% wider. Those tests were made before starts that rearrange the film were added at −1. With about twice the starts, that form's energy then stayed within 0.05 eV at 11 of 16 sites, fell at two, by up to 0.7 eV (about half of r²SCAN's gap), and rose at three, by up to 0.5. In cells eight times as large, 20 forms with two electrons trapped beside one H were relaxed again too. Five of the nine whose filled level lay over r²SCAN's conduction edge or within 0.3 eV of it gave them to the band, but none of 11 deeper ones. With their electrons kept, their levels moved by 0.05 eV (root mean square; 3% of r²SCAN's gap). ", "lab_check": "We found no measured thermodynamic level or formation energy of this defect in an amorphous film, so those and their trends with composition are unchecked. In crystalline ZnO, r²SCAN makes H on an O site a shallow donor, as is observed. Five of hydrogen's harmonic wavenumbers in crystalline ZnO and In₂O₃ were 5.3% from measured ones in r²SCAN (root mean square, with the stretches' anharmonicity taken out), which just misses our bar of 5%. This defect's two were 8% low and 5% high. HSE06's gap of amorphous InGaZnO₄ is 21% under measured ones, and DD-PBE0's and HISS's are 8 to 9% over.", "cell": {"atoms": "In28 Ga14 Zn28 O91", "side_Å": 12.71, "film's_density_g/cm³": 6.03}, "site": "cell 2, site 93 (In2GaZn), an O that was chosen at random, apart from its cell's others", "that_O_in_the_perfect_film": {"its_metals_(and_how_many_O_each_has)": "Zn at 1.88 Å (4 O), Ga at 2.07 Å (5 O), In at 2.16 Å (6 O), In at 2.34 Å (6 O)", "Bader_charge_e": -1.3, "electron's_potential_energy_over_the_mean_at_O_eV": -0.06, "atoms_within_3.5_Å_xyz": "O 0.00 0.00 0.00; Zn 1.87 0.26 0.04; Ga -0.45 -1.73 -1.05; In -1.25 -0.62 1.65; In -1.03 2.07 -0.38; O -2.07 -1.63 -0.17; O 0.72 -1.30 -2.40; O -2.58 0.97 1.00; O 0.59 2.24 -1.95; O -0.28 0.84 2.93; O 0.27 -3.10 0.01; O -2.30 1.12 -1.85; Zn 0.94 0.50 -2.98; O 0.47 3.05 0.85; O 2.64 -0.12 1.84; O 2.99 -0.01 -1.58"}, "cell's_gap_eV": {"r²SCAN": 1.16, "HSE06": 2.25, "DD-PBE0": 3.09, "HISS": 3.15, "HSE06, relaxed": 2.33}, "calculated_static_permittivity_in_the_correction": 13.2, "charges": [{"charge": "+1", "starting_structures": "28", "hydrogen_is": "H on metal", "hydrogen": [{"nearest_O_Å": 2.597, "its_metals": "Zn at 1.60 Å (3 O), In at 2.18 Å (5 O)", "Bader_charge_e": -0.46}], "from_the_chosen_site_Å": 0.35, "film's_change": {"furthest_move": "Ga by 0.36 Å", "bonds_broken": "1 Zn–O"}, "atoms_within_3.5_Å_xyz": "H 0.00 0.00 0.00; Zn 1.59 0.15 -0.17; In -1.47 -0.69 1.45; O -2.10 -1.47 -0.43; In -1.39 2.19 -0.61; Ga -0.78 -2.14 -1.44; O -0.51 0.73 2.71; O 2.40 -0.22 1.62; O 0.45 -1.42 -2.56; O -2.74 0.94 0.76; O 0.29 2.12 -2.11; O 0.16 2.97 0.65; O 2.75 -0.16 -1.75; Zn 0.65 0.39 -3.19; O -0.02 -3.34 -0.26; O 2.83 1.86 -0.24; O -0.23 -2.07 2.71", "H's_wavenumbers_cm⁻¹": [1618, 684, 551], "formation_energy_eV": {"r²SCAN": 2.94, "HSE06": 2.9, "DD-PBE0": 3.27, "HISS": 3.4, "HSE06, relaxed": 2.94}, "of_which_the_images'_correction_in_r²SCAN_eV": 0.1, "to_add_for_a_free_energy_eV": {"for its O, against 0.2 bar of O₂": {"100 °C": -0.39}, "for its H, against 0.05 bar of H₂": {"100 °C": 0.29, "250 °C": 0.41}, "note": "Those two gases can't be in equilibrium together. In H₂, water sets a far lower potential for O, which wasn't calculated."}}, {"charge": "0", "starting_structures": "11, of which 9 gave electrons to the conduction band", "hydrogen_is": "H on metal", "hydrogen": [{"nearest_O_Å": 2.549, "its_metals": "Zn at 1.64 Å (4 O), Ga at 1.73 Å (4 O)", "Bader_charge_e": -0.45}], "trapped_electrons": {"of_the_highest_filled_level": "Zn with 3 O has 31% (and gains 0.43 e), In with 5 O has 6% (and gains 0.12 e)", "closest_of_those_metals": "Zn–In at 3.63 Å, against 3.61 in the perfect film"}, "from_the_chosen_site_Å": 2.42, "film's_change": {"furthest_move": "O by 1.57 Å", "move_over_0.5_Å": "4 O and 1 In", "bonds_broken": "1 In–O and 2 Zn–O", "bonds_made": "3 In–O"}, "trapped_electrons'_Kohn–Sham_level_eV": {"r²SCAN": -0.1, "HSE06": -0.52, "DD-PBE0": -1.27, "HISS": -0.98, "HSE06, relaxed": -0.56}, "formation_energy_eV": {"r²SCAN": 4.9, "HSE06": 4.78, "DD-PBE0": 4.8, "HISS": 5.06, "HSE06, relaxed": 4.77}}, {"charge": "−1", "starting_structures": "127, of which 86 gave electrons to the conduction band and 5 trapped their charge elsewhere in the film", "hydrogen_is": "H on metal", "hydrogen": [{"nearest_O_Å": 2.65, "its_metals": "Zn at 1.63 Å (3 O), In at 2.04 Å (5 O)", "Bader_charge_e": -0.47}], "trapped_electrons": {"of_the_highest_filled_level": "In with 5 O has 20% (and gains 0.56 e), In with 5 O has 10% (and gains 0.27 e)", "closest_of_those_metals": "In–In at 2.83 Å, against 3.32 in the perfect film"}, "from_the_chosen_site_Å": 0.41, "film's_change": {"furthest_move": "O by 0.80 Å", "move_over_0.5_Å": "1 O and 1 Zn", "bonds_broken": "2 Zn–O", "bonds_made": "1 Zn–O"}, "atoms_within_3.5_Å_xyz": "H 0.00 0.00 0.00; Zn 1.56 -0.44 -0.16; In -1.45 -0.57 1.31; O -2.24 -1.30 -0.56; Ga -0.96 -1.98 -1.61; In -1.44 2.33 -0.68; O -0.59 0.88 2.65; O 2.30 0.11 1.73; O 0.40 -1.27 -2.60; O -2.77 1.10 0.69; O 0.24 2.25 -2.16; O 0.10 3.11 0.59; O 2.65 0.02 -1.75; O -0.25 -3.15 -0.37; O -0.19 -1.96 2.57; O 2.39 -2.18 0.44; Zn 0.63 0.53 -3.21", "H's_wavenumbers_cm⁻¹": [1543, 760, 665], "trapped_electrons'_Kohn–Sham_level_eV": {"r²SCAN": 0.4, "HSE06": 0.05, "DD-PBE0": -0.64, "HISS": -0.23, "HSE06, relaxed": -0.29}, "formation_energy_eV": {"r²SCAN": 4.46, "HSE06": 4.19, "DD-PBE0": 3.9, "HISS": 4.33, "HSE06, relaxed": 4.11}, "of_which_the_images'_correction_in_r²SCAN_eV": 0.08, "to_add_for_a_free_energy_eV": {"for its O, against 0.2 bar of O₂": {"100 °C": -0.39}, "for its H, against 0.05 bar of H₂": {"100 °C": 0.3}, "note": "Those two gases can't be in equilibrium together. In H₂, water sets a far lower potential for O, which wasn't calculated."}}], "level_(+1/−1)_from_the_conduction_edge_eV": {"r²SCAN": 0.76, "HSE06": 0.65, "DD-PBE0": 0.32, "HISS": 0.46, "HSE06, relaxed": 0.59}, "stable_charge_at_the_conduction_edge,_before_any_hop": {"r²SCAN": "+1", "HSE06": "+1", "DD-PBE0": "+1", "HISS": "+1", "HSE06, relaxed": "+1"}, "those_methods_agree_on_it": true, "formation_energy_of_this_site's_vacancy_with_no_H,_before_any_settling_elsewhere,_by_charge_eV": {"+2": {"r²SCAN": 3.07, "HSE06": 2.98, "DD-PBE0": 3.71, "HISS": 3.75, "HSE06, relaxed": 3.05}, "0": {"r²SCAN": 3.94, "HSE06": 3.66, "DD-PBE0": 3.7, "HISS": 4.07, "HSE06, relaxed": 3.65}}, "energy_of_filling_it_from_H₂,_for_each_H,_with_electrons_at_the_conduction_edge_eV": {"from charge 0 to +1": {"r²SCAN": -0.99, "HSE06": -0.76, "DD-PBE0": -0.43, "HISS": -0.68, "HSE06, relaxed": -0.71}, "from charge +2 to +1": {"r²SCAN": -0.12, "HSE06": -0.08, "DD-PBE0": -0.44, "HISS": -0.35, "HSE06, relaxed": -0.11}}, "notes": ["At charge 0, in r²SCAN, HSE06 and relaxed HSE06, the highest filled level lies over the conduction edge or within 0.6 eV of it, so in a larger cell the band may take its electrons.", "At charge −1, in r²SCAN, HSE06, HISS and relaxed HSE06, the highest filled level lies over the conduction edge or within 0.3 eV of it, so in a larger cell the band may take its electrons."], "note_on_the_runs": "A run of rough relaxations has up to four, with the time of all and the steps of the longest.", "run_times": ["rough r²SCAN relaxations of a search, in our DFT code, 15 runs (161 atoms): 52 to 285 s each on 8 vCPUs (AMD EPYC).", "relaxations with a learned potential, and not DFT, 2 runs (161 atoms): 6 s each on one shared H100.", "rough r²SCAN relaxations of a search, in our DFT code, 44 runs (161 atoms): 137 to 1,673 s each on 4 vCPUs (AMD EPYC, AMD EPYC 9755, Intel Xeon).", "r²SCAN relaxation and single point, in our DFT code, 4 runs (161 atoms): 175 to 540 s each on 8 vCPUs (AMD EPYC, AMD EPYC 9755, Intel Xeon).", "single points in HSE06, DD-PBE0, HISS, with the search for lower states, in our DFT code, 3 runs (161 atoms): 44 to 72 s each on one H100.", "HSE06 relaxation and single point, in our DFT code, 3 runs (161 atoms): 22 to 48 s each on one H100.", "single points in HSE06, DD-PBE0, HISS, with the search for lower states, in our DFT code, 2 runs (161 atoms): 35 to 38 s each on one H200.", "HSE06 relaxation and single point, in our DFT code, 2 runs (161 atoms): 19 to 22 s each on one H200.", "r²SCAN force constants by finite differences, in our DFT code, 3 runs (161 atoms): 159 to 274 s each on 8 vCPUs (AMD EPYC, AMD EPYC 9755).", "the molecule O₂ in each method, in our DFT code (2 atoms): 48 s on one H200.", "the molecule H₂ in each method, in our DFT code (2 atoms): 104 s on one H200.", "r²SCAN relaxation and single point, in our DFT code (161 atoms): 11 s on one H200.", "single points in r²SCAN, HSE06, DD-PBE0, HISS, with the search for lower states, in our DFT code (161 atoms): 107 s on one H200.", "single points in HSE06, with the search for lower states, in our DFT code (161 atoms): 33 s on one H200."]}